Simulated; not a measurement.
{"formula": "Au4Zn5", "space_group": "C2/m", "property": "orbital make-up of the electronic states", "method": {"name": "r²SCAN, with Löwdin's projections of the states", "program": "our DFT code", "known_error": "In our tests on 61 crystals, our DFT code and VASP agreed within 0.05 eV on a centre and 1 point on a share nine times in ten, but another choice of orbitals often changes a share by 10 to 60% of itself, and typically moves a centre by 0.1 eV, or by 0.3 for an early metal's d and 0.7 for a metal's p."}, "notes": ["Our DFT code projects the states on free atoms' orbitals, made orthogonal by Löwdin's method, and our own script averages over energy, so counts and shares are approximate.", "A shell's centre is the mean energy of the middle 80% of its filled states, over all its element's atoms, and its marks are the means around their 10% and 90% points. Its count includes its share of the bonds, so a formally empty shell has one too.", "In our tests against measurement (in arXiv:1505.05245 and arXiv:2007.11150), r²SCAN put the d states of Zn and Cd 1.6 to 3.2 eV too high.", "Energies are from the Fermi level, and states are counted down to −12 eV, or −17 for Zn 3d. A shell may have gaps between its marks, so its centre is a mean and needn't be a level. Weight in a distant band can pull a mark far out, and the centre too.", "Densities of states are of both spins, and are converged to about 5%, except beside narrow peaks and in dips. Those at the Fermi level are averaged over about 0.1 eV, so beside a steep edge they take in its tail.", "These states are calculated without spin–orbit coupling, which would split Au 5d."], "caution": "Some of these results are doubtful; see the notes after them.", "structure": {"cell": {"a": 8.608, "b": 3.987, "c": 8.417, "beta": 104.58}, "sites": [["Au", "4i", 0.0298, 0, 0.3371], ["Au", "4i", 0.3411, 0, 0.1126], ["Zn", "2a", 0, 0, 0], ["Zn", "4i", 0.3205, 0, 0.779], ["Zn", "4i", 0.3436, 0, 0.4424]], "relaxed_in": "r²SCAN", "starting_structure": "a calculated one from the Alexandria database"}, "values": {"filled_shells": {"Au 5d": {"electrons_per_atom": 9.8, "centre_eV": -5.25, "lower_mark_eV": -7.3, "upper_mark_eV": -3.8}, "Zn 3d": {"electrons_per_atom": 10.0, "centre_eV": -7.94, "lower_mark_eV": -8.4, "upper_mark_eV": -7.0}}, "states_at_the_fermi_level_per_eV_per_atom": 0.25, "mean_states_per_eV_per_atom_in_ranges_from_the_fermi_level": {"−1.5 to 0 eV": 0.25, "−0.3 to 0 eV": 0.26, "0 to 0.3 eV": 0.24, "0 to 1.5 eV": 0.25}, "shares_at_the_fermi_level_percent": {"Au 5d": 11, "Zn 3d": 1, "the rest": 88}, "states_at_the_fermi_level_per_eV_per_atom_of_its_element": {"Au 5d": 0.061, "Zn 3d": 0.004}}, "ground_state": {"method": "r²SCAN", "program": "our DFT code", "energy_above_hull_meV_per_atom": 27, "magnetic_order": "none"}, "notes_on_the_results": {"notes": ["Within 1.5 eV of the Fermi level the density of states, per eV and atom and averaged over about 0.1 eV, is highest (0.30) at the upper end of that range. Within 1.5 eV of the Fermi level it is lowest (0.21) at +0.40 eV.", "The rest of the states lies in shells that aren't named, such as most elements' outer s, or in no orbital, as between the atoms. At the Fermi level it is so large that the named shells are a poor description. Most metals' empty p shells aren't projected on, so their neighbours' counts and shares take in part of that weight.", "The remaining notes are on the crystal's structure and ground state.", "The crystal's relaxation began in space group P-1 with 9 atoms in the primitive cell, and ended within 0.03 Å of the higher symmetry of space group C2/m."]}, "run_times": {"this_property": ["Our DFT code, r²SCAN single point with density of states (9 atoms, 450 k-points, 2,304-point k-mesh for the density of states): 58 s on 16 vCPUs (AMD EPYC)."]}}